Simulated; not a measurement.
{"formula": "Ti7MoN8", "space_group": "Fm-3m", "property": "core-level shift in X-ray photoemission", "of": {"line": "Mo 3d", "reference": "molybdenum, in space group 229"}, "method": {"name": "r²SCAN without spin–orbit coupling, with a core electron lifted to the Fermi level on one atom in a supercell of 64 atoms, and the valence electrons relaxed (ΔSCF). Our own script subtracts the reference crystal's result", "program": "VASP 6.6.1", "known_error": "In our tests on 43 lines of metals it missed the measured shifts by 0.3 eV on average, and Pd's and Pt's in intermetallics were about 0.6 too high."}, "notes": ["A positive shift is a higher binding energy than the reference's. The initial-state part is from the level's depth in the ground state, and the screening part is positive where the hole is screened less well than in the reference. Satellites, vibrations and surfaces are left out.", "The level's depth is from the crystal's own cell, and the screening part from two runs of the supercell with the same settings, with the hole and without. There the hole's atom is a species of its own, and the others may have softer PAW files.", "The reference was calculated at its measured structure."], "values": {"binding_energy_from_the_fermi_level_eV": 228.38, "binding_energy_shift_eV": 0.48, "initial_state_part_eV": 0.82, "screening_part_eV": -0.34, "counted_from": "the Fermi level", "reference_counted_from": "the Fermi level"}, "structure": {"cell": {"a": 8.484}, "sites": [["Ti", "4a", 0, 0, 0], ["Ti", "24d", 0, 0.25, 0.25], ["Mo", "4b", 0.5, 0.5, 0.5], ["N", "8c", 0.25, 0.25, 0.25], ["N", "24e", 0.2448, 0, 0]], "relaxed_in": "r²SCAN", "starting_structure": "an ordered model of a disordered alloy, made by putting other elements into a structure from the Materials Project or the Crystallography Open Database and relaxing it with the learned potential PET-OMat"}, "ground_state": {"method": "r²SCAN", "program": "our DFT code", "energy_above_hull_meV_per_atom": 29, "magnetic_order": "none"}, "run_times": {"this_property": ["VASP, r²SCAN ground state with its core levels, 2 runs: 26 s (1 atom, 24×24×24 k-mesh) and 2.9 min (16 atoms, 9×9×9 k-mesh) on 16 vCPUs (AMD EPYC).", "VASP, r²SCAN ΔSCF core-level binding energy from a ground state and a core-hole run, 2 runs: 4.3 min (27 atoms, 4×4×4 k-mesh) and 12 min (64 atoms, 54 k-points) on 16 vCPUs (AMD EPYC).", "Together these used 5.1 vCPU-hours.", "Its runs, timed or not, include those on its reference."]}}